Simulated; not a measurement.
{"formula": "SrIn2P2", "space_group": "P6_3/mmc", "property": "quasiparticle band gap", "method": {"name": "G₀W₀ from r²SCAN, without phonons or spin–orbit coupling, but for the values that name the coupling", "program": "dft", "known_error": "In our tests on 16 semiconductors with heavy atoms, none an oxide, G₀W₀ from r²SCAN missed the measured band gap by 0.2 eV on average without spin–orbit coupling, and by 0.13 with it."}, "notes": ["For the gap with spin–orbit coupling, each band edge is moved as the coupling moves it in r²SCAN.", "The DFT code gives the quasiparticle levels, and our own scripts extrapolate them in plane waves and k-points and interpolate them onto a denser mesh of k-points."], "caution": "The crystal's structure or ground state is in some doubt; see the notes after the results.", "values": {"band_gap_eV": 1.12, "gap_type": "direct", "valence_top_at": "Γ", "conduction_bottom_at": "Γ", "least_direct_gap_eV": 1.12, "numerical_error_eV": 0.06, "quasiparticle_weight_at_valence_top": 0.77, "quasiparticle_weight_at_conduction_bottom": 0.78, "gap_between_the_same_states_in_r²SCAN_eV": 0.81, "gap_between_the_same_states_with_bare_exchange_eV": 5.4, "band_gap_with_spin_orbit_eV": 1.12, "least_direct_gap_with_spin_orbit_eV": 1.12}, "structure": {"cell": {"a": 4.105, "c": 17.855}, "sites": [["Sr", "2a", 0, 0, 0], ["In", "4f", "1/3", "2/3", 0.1722], ["P", "4f", "1/3", "2/3", 0.6087]], "relaxed_in": "r²SCAN+rVV10", "starting_structure": "a measured one from the Crystallography Open Database"}, "ground_state": {"method": "r²SCAN+rVV10", "program": "dft", "energy_above_hull_meV_per_atom": 0, "band_gap_eV": 0.79, "magnetic_order": "none"}, "notes_on_the_results": {"notes": ["G₀W₀ starts from r²SCAN without rVV10, whose gap on this structure is 0.81 eV.", "On 72 k-points, with the screening and the empty bands cut off at 100 eV, G₀W₀'s gap is an unconverged 1.13 eV. Extrapolating the mesh, from 25 and 72 points, changes that by +0.02 eV. Extrapolating the basis, by runs with harder PAW files and cutoffs of up to 260 eV on a coarser mesh, and by a remainder that is fitted to higher cutoffs in small cells, changes it by −0.04 eV. The numerical error is about ±0.06 eV, mostly from the basis.", "Spin–orbit coupling changes r²SCAN's gap by under 0.02 eV.", "The remaining notes are on the crystal's structure and ground state.", "Learned potentials relaxed some other structures of this formula and put them higher, and DFT didn't calculate them, so one may still be lower."]}, "run_times": {"this_property": ["G₀W₀@r²SCAN quasiparticle energies with their ground state, 4 runs (10 atoms): from 12 s (4 k-points, 638 bands, 100 eV screening cutoff) to 38 s (4 k-points, 1,316 bands, 165 eV screening cutoff) on 4 vCPUs (AMD EPYC), summing to 99 s.", "G₀W₀@r²SCAN quasiparticle energies with their ground state, 2 runs (10 atoms): 35 s (72 k-points, 638 bands, 100 eV screening cutoff) and 37 s (4 k-points, 2,543 bands, 260 eV screening cutoff) on 16 vCPUs (AMD EPYC).", "r²SCAN+rVV10 single point with band energies (10 atoms, 128 k-points, bands at 14 k-points): 10 s on 4 vCPUs (AMD EPYC).", "r²SCAN single point, 2 runs (10 atoms): 7 s (72 k-points) and 9 s (243 k-points) on 4 vCPUs (AMD EPYC).", "r²SCAN single point with band energies, 2 runs (10 atoms, 128 k-points): 9 s (bands at 13 k-points) and 19 s (bands at 66 k-points) on 4 vCPUs (AMD EPYC).", "r²SCAN+SOC single point with band energies (10 atoms, 98 k-points, with a search for the band edges over many further k-points): 9 s on 16 vCPUs (AMD EPYC).", "Together these used 32 vCPU-minutes."]}}